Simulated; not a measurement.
{"material": "amorphous Sc₀.₈Al₀.₂O₁.₂₉N₀.₁₄ on GaN", "family": "amorphous insulators on GaN and silicon carbide", "design": {"channel": "GaN", "host": "Sc", "guest": "Al", "share": 0.2, "nitrogen": 0.1}, "what": "one cell of amorphous Sc₀.₈Al₀.₂O₁.₂₉N₀.₁₄", "formula": "Al9Sc36N7O57", "method": "Quenched from the melt with the learned potential PET-MAD, which also gave the vibrations, and relaxed with its cell in r²SCAN (our DFT code). The gap with vibrations is from one snapshot, so its difference from the gap at rest is noisy. A gap is at Γ. It passes over one filled level for every 20 anions, and up to as many empty ones that are spread over fewer than ten atoms. The optical permittivity is from r²SCAN in VASP.", "check_against_measurements": {"summary": "Barriers for holes were compared with 18 photoemission values from three groups, mostly of simple oxides on GaN. A change of insulator within one group's values was 0.63 eV off, against 1.03 eV for predicting no change, but among the metal oxides alone it was hardly better than predicting no change. Barriers for electrons failed the same check (1.6 eV off, no better than no change), and oxynitrides, the interface's own dipole and the other properties are unchecked.", "properties": {"barrier for holes": {"bar": "missed, with an error in a change of 0.63 eV, where 0.5 was allowed and predicting no change gives 1.03", "least_change_taken_as_resolved": "0.65 eV"}}, "failed": {"barrier for electrons": "an error in a change of 1.63 eV, against a bar of 0.50 and 1.60 for predicting no change"}}, "known_limit": "Against 12 measured cases on GaN and SiC, ten of this method's conduction edges were within about 0.8 eV, as often high as low. MgO's was about 3 eV too low, and that of an oxide of Al and Ti 1.5 eV too high. So a change in the barrier for electrons between insulators was no better than predicting none.", "caveats": ["By our own rule, a cell is partly crystallised if its cations' strongest Bragg peak is over half a perfect crystal's. Glassy ones have 0.15 to 0.4 of it, and some lie between.", "The hybrid's gaps of these glasses can miss those of real films by about 2 eV either way. Silica's is 9.9 eV against a measured 8.9 (Afanas'ev and Stesmans, 2000), and MgO's barriers on GaN are 2.3 eV for holes and 0.1 for electrons, against a measured 1.2 and 2.8 (Supardan and colleagues, 2019)."], "quench_ps": 13.8, "partly_crystallised": false, "gap_ev": {"r2scan": 3.602, "hse06": 4.574, "dielectric_dependent_pbe0": 5.303, "dielectric_dependent_pbe0_with_vibrations": 4.917}, "cations": {"Al": {"anions_around": 4.111, "median_bond_angstrom": 1.814}, "Sc": {"anions_around": 5.667, "median_bond_angstrom": 2.11}}, "largest_force_left_ev_angstrom": 0.036, "structure_from_learned_potential": {"lattice_angstrom": [[11.202, 0.0, 0.0], [0.0, 11.202, 0.0], [0.0, 0.0, 11.202]], "sites_fractional": [["Al", 0.3866, 0.8059, 0.021], ["N", 0.6432, 0.4912, 0.5858], ["N", 0.7294, 0.1065, 0.5821], ["Al", 0.6901, 0.1745, 0.7257], ["O", 0.4465, 0.0532, 0.843], ["O", 0.3626, 0.947, 0.0995], ["O", 0.8978, 0.5045, 0.1593], ["O", 0.8699, 0.0375, 0.0941], ["O", 0.9946, 0.1534, 0.5342], ["O", 0.3041, 0.7546, 0.5158], ["Sc", 0.8063, 0.3578, 0.229], ["O", 0.0464, 0.9269, 0.9007], ["O", 0.1099, 0.3259, 0.0504], ["O", 0.0961, 0.8938, 0.4343], ["O", 0.3477, 0.5238, 0.4943], ["Al", 0.768, 0.4618, 0.4849], ["Sc", 0.6567, 0.8383, 0.0151], ["O", 0.2475, 0.1328, 0.9977], ["Al", 0.6383, 0.5074, 0.0101], ["Sc", 0.5416, 0.6486, 0.8158], ["O", 0.9593, 0.2724, 0.2677], ["Al", 0.058, 0.7148, 0.1725], ["Sc", 0.9889, 0.1897, 0.1119], ["Sc", 0.7383, 0.9386, 0.5098], ["Sc", 0.4269, 0.8897, 0.4992], ["O", 0.8244, 0.7837, 0.5399], ["O", 0.7685, 0.0063, 0.353], ["O", 0.0875, 0.6359, 0.5006], ["Sc", 0.0456, 0.543, 0.6704], ["Sc", 0.1923, 0.9615, 0.3012], ["O", 0.9948, 0.6801, 0.0282], ["O", 0.1843, 0.1641, 0.7063], ["O", 0.3579, 0.9091, 0.3349], ["Sc", 0.0174, 0.4948, 0.0246], ["Sc", 0.1214, 0.785, 0.814], ["O", 0.3661, 0.3983, 0.148], ["Sc", 0.8525, 0.2901, 0.8859], ["O", 0.399, 0.1613, 0.217], ["N", 0.5129, 0.7984, 0.914], ["O", 0.7957, 0.3112, 0.4462], ["Sc", 0.4825, 0.9955, 0.2432], ["Al", 0.1522, 0.7804, 0.5282], ["O", 0.1982, 0.5436, 0.9709], ["O", 0.5369, 0.2467, 0.0217], ["Al", 0.853, 0.2146, 0.5641], ["Sc", 0.431, 0.0944, 0.0096], ["Sc", 0.8453, 0.9133, 0.2288], ["Sc", 0.5134, 0.3431, 0.8725], ["O", 0.513, 0.3143, 0.4017], ["Sc", 0.5279, 0.3272, 0.2034], ["N", 0.7458, 0.135, 0.874], ["O", 0.5876, 0.0051, 0.0855], ["Sc", 0.2994, 0.5587, 0.1172], ["Sc", 0.4815, 0.4103, 0.5635], ["Sc", 0.4042, 0.8845, 0.7875], ["O", 0.9312, 0.745, 0.2675], ["Sc", 0.8872, 0.011, 0.9117], ["O", 0.8002, 0.8543, 0.9135], ["O", 0.6488, 0.4646, 0.1598], ["O", 0.2298, 0.3237, 0.3273], ["O", 0.7154, 0.8089, 0.1846], ["O", 0.1306, 0.8691, 0.6581], ["O", 0.426, 0.5149, 0.7156], ["O", 0.3378, 0.3066, 0.846], ["O", 0.9937, 0.1739, 0.9114], ["N", 0.6736, 0.223, 0.2329], ["O", 0.8158, 0.2956, 0.6989], ["O", 0.1536, 0.5951, 0.232], ["O", 0.1268, 0.1155, 0.2149], ["O", 0.109, 0.3809, 0.5132], ["O", 0.838, 0.2848, 0.0635], ["Sc", 0.776, 0.6312, 0.2013], ["O", 0.6872, 0.4142, 0.8861], ["Sc", 0.1986, 0.4975, 0.3998], ["Sc", 0.1811, 0.955, 0.0165], ["Sc", 0.2819, 0.4898, 0.8269], ["O", 0.7141, 0.6544, 0.7538], ["O", 0.7133, 0.6445, 0.0071], ["Sc", 0.7658, 0.4807, 0.7275], ["Sc", 0.0819, 0.2287, 0.3823], ["O", 0.1414, 0.3955, 0.7504], ["O", 0.5954, 0.8319, 0.497], ["O", 0.9834, 0.6799, 0.7625], ["O", 0.3646, 0.994, 0.6313], ["O", 0.4909, 0.5158, 0.9443], ["O", 0.3392, 0.2801, 0.5759], ["O", 0.2179, 0.6261, 0.7127], ["Sc", 0.6723, 0.6812, 0.5632], ["Sc", 0.1591, 0.2399, 0.8834], ["O", 0.3966, 0.6956, 0.1266], ["O", 0.5059, 0.0676, 0.4149], ["Sc", 0.6996, 0.1503, 0.0652], ["N", 0.7688, 0.5826, 0.3787], ["Sc", 0.6557, 0.1769, 0.4042], ["O", 0.9179, 0.4764, 0.8714], ["Sc", 0.1283, 0.0327, 0.5815], ["Sc", 0.3701, 0.1983, 0.4056], ["Sc", 0.9145, 0.6736, 0.4385], ["Al", 0.35, 0.6354, 0.6161], ["N", 0.2703, 0.8379, 0.9068], ["O", 0.2133, 0.1038, 0.44], ["O", 0.5482, 0.2518, 0.7138], ["O", 0.8859, 0.5167, 0.5859], ["Al", 0.1883, 0.3055, 0.6265], ["Sc", 0.2503, 0.2606, 0.1546], ["O", 0.1245, 0.8584, 0.1639], ["Sc", 0.3834, 0.155, 0.7119], ["Sc", 0.8609, 0.6879, 0.8925], ["O", 0.4641, 0.7385, 0.6761]]}, "structure_after_r2scan": {"lattice_angstrom": [[11.196, 0.242, -0.152], [0.242, 11.119, -0.138], [-0.152, -0.138, 11.311]], "sites_fractional": [["Al", 0.3847, 0.8085, 0.0177], ["N", 0.6455, 0.5009, 0.5781], ["N", 0.7381, 0.0963, 0.5864], ["Al", 0.6916, 0.1716, 0.724], ["O", 0.4533, 0.0513, 0.836], ["O", 0.3616, 0.9509, 0.0973], ["O", 0.9003, 0.4883, 0.1402], ["O", 0.8693, 0.0366, 0.095], ["O", 0.0028, 0.1601, 0.5397], ["O", 0.3055, 0.7582, 0.5245], ["Sc", 0.806, 0.3656, 0.2356], ["O", 0.0425, 0.9252, 0.9061], ["O", 0.1066, 0.3274, 0.047], ["O", 0.1075, 0.9015, 0.4295], ["O", 0.3497, 0.523, 0.4987], ["Al", 0.7712, 0.4584, 0.4825], ["Sc", 0.6559, 0.8376, 0.0169], ["O", 0.2532, 0.1376, 0.986], ["Al", 0.6323, 0.5056, 0.0147], ["Sc", 0.5447, 0.6388, 0.8281], ["O", 0.9614, 0.2669, 0.2695], ["Al", 0.0593, 0.7165, 0.1793], ["Sc", 0.9858, 0.1902, 0.1098], ["Sc", 0.7335, 0.9305, 0.5042], ["Sc", 0.4187, 0.8964, 0.4917], ["O", 0.8093, 0.7675, 0.5389], ["O", 0.7667, 0.0003, 0.3525], ["O", 0.0868, 0.6406, 0.4993], ["Sc", 0.0517, 0.5493, 0.6657], ["Sc", 0.193, 0.9644, 0.2938], ["O", 0.9766, 0.6795, 0.0451], ["O", 0.1876, 0.1723, 0.7051], ["O", 0.3596, 0.9069, 0.3266], ["Sc", 0.021, 0.4957, 0.0174], ["Sc", 0.122, 0.7933, 0.8076], ["O", 0.3593, 0.3995, 0.154], ["Sc", 0.8428, 0.2903, 0.8935], ["O", 0.3992, 0.1637, 0.2169], ["N", 0.5105, 0.7967, 0.9149], ["O", 0.795, 0.3013, 0.4561], ["Sc", 0.4809, 0.9964, 0.2412], ["Al", 0.1511, 0.7842, 0.5239], ["O", 0.1977, 0.5497, 0.9713], ["O", 0.5338, 0.2446, 0.0255], ["Al", 0.8554, 0.2065, 0.5712], ["Sc", 0.433, 0.0911, 0.0042], ["Sc", 0.8524, 0.9126, 0.2286], ["Sc", 0.5172, 0.3354, 0.8741], ["O", 0.5125, 0.3137, 0.4049], ["Sc", 0.5255, 0.3299, 0.2058], ["N", 0.7387, 0.1384, 0.876], ["O", 0.587, 0.0038, 0.0888], ["Sc", 0.3022, 0.5642, 0.1165], ["Sc", 0.4877, 0.4065, 0.5684], ["Sc", 0.4041, 0.8828, 0.7846], ["O", 0.9364, 0.7416, 0.2784], ["Sc", 0.8813, 0.0085, 0.9133], ["O", 0.794, 0.8547, 0.9143], ["O", 0.6433, 0.4615, 0.1593], ["O", 0.2239, 0.3262, 0.3264], ["O", 0.7268, 0.8077, 0.1807], ["O", 0.1189, 0.874, 0.6525], ["O", 0.4311, 0.512, 0.7199], ["O", 0.341, 0.3076, 0.8418], ["O", 0.9915, 0.1727, 0.9133], ["N", 0.6754, 0.2242, 0.2378], ["O", 0.8123, 0.2906, 0.7039], ["O", 0.1605, 0.5981, 0.2351], ["O", 0.1353, 0.1034, 0.1823], ["O", 0.1124, 0.3914, 0.5167], ["O", 0.8276, 0.2808, 0.0666], ["Sc", 0.7965, 0.6285, 0.1882], ["O", 0.68, 0.42, 0.8829], ["Sc", 0.2032, 0.5011, 0.399], ["Sc", 0.1769, 0.9657, 0.0203], ["Sc", 0.2877, 0.4934, 0.8307], ["O", 0.7151, 0.6523, 0.7624], ["O", 0.706, 0.6411, 0.0055], ["Sc", 0.7725, 0.4777, 0.7266], ["Sc", 0.0781, 0.2444, 0.3961], ["O", 0.1432, 0.4052, 0.7523], ["O", 0.5854, 0.8379, 0.5044], ["O", 0.9875, 0.6789, 0.7727], ["O", 0.3464, 0.9969, 0.6265], ["O", 0.4809, 0.5116, 0.9503], ["O", 0.3383, 0.2822, 0.5751], ["O", 0.2231, 0.6308, 0.7131], ["Sc", 0.6529, 0.6901, 0.5923], ["Sc", 0.1542, 0.243, 0.881], ["O", 0.3965, 0.7008, 0.1225], ["O", 0.5049, 0.0673, 0.4136], ["Sc", 0.6988, 0.1492, 0.0718], ["N", 0.7999, 0.5412, 0.3518], ["Sc", 0.6589, 0.1748, 0.4032], ["O", 0.9107, 0.4761, 0.8706], ["Sc", 0.1446, 0.0355, 0.5768], ["Sc", 0.3691, 0.2039, 0.4029], ["Sc", 0.9084, 0.658, 0.4392], ["Al", 0.3541, 0.6351, 0.62], ["N", 0.2714, 0.8476, 0.9006], ["O", 0.2121, 0.1106, 0.428], ["O", 0.5483, 0.2531, 0.7071], ["O", 0.888, 0.5142, 0.5871], ["Al", 0.1912, 0.313, 0.6302], ["Sc", 0.2475, 0.2615, 0.1531], ["O", 0.12, 0.8578, 0.1615], ["Sc", 0.3829, 0.158, 0.7109], ["Sc", 0.8591, 0.6858, 0.8934], ["O", 0.4768, 0.7289, 0.68]]}, "run_times": ["r²SCAN and HSE06 on the channel's crystal in our DFT code (4 atoms): 11 s on 16 vCPUs (Intel Xeon).", "melt, quench and vibrations of the glass with PET-MAD, 6 runs (109 atoms): 1,763 to 2,890 s each on 4 vCPUs (AMD EPYC).", "r²SCAN relaxation of the glass in our DFT code, 6 runs (109 atoms): 125 to 266 s each on 16 vCPUs (AMD EPYC, Intel Xeon).", "levels of the glass in our DFT code, once with HSE06 and twice with dielectric-dependent PBE0, 6 runs (109 atoms): 244 to 456 s each on 16 vCPUs (AMD EPYC, Intel Xeon).", "melt and quench of the insulator on the channel with PET-MAD, 10 runs (298 atoms): 784 to 1,813 s each on 16 vCPUs (AMD EPYC, Intel Xeon).", "r²SCAN relaxation of the stack in our DFT code, 10 runs (388 atoms): 378 to 785 s each on 16 vCPUs (AMD EPYC, Intel Xeon)."]}